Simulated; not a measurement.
{"formula": "RuAl", "space_group": "Pm-3m", "property": "surface energy and work function", "of": {"face": "(1 1 0)", "termination": "RuAl, with RuAl at 2.11 Å beneath it as cut"}, "method": {"name": "r²SCAN on a slab", "program": "dft", "known_error": "In our r²SCAN tests, work functions were 0.2 eV too low on average and up to 0.7 (37 faces of 16 crystals), and five elements' mean surface energies within 21% of measurement; compounds' are untested."}, "notes": ["The surface stress is rough: in our test on one face of a metal, it went from 0.8 to 1.9 N/m with the mesh and the thickness.", "The cut breaks 31.8 Ru–Al (2.58 Å), 15.9 Al–Al (2.98 Å) and 15.9 Ru–Ru (2.98 Å) bonds per nm², for the two new faces together.", "The slab is bare and stoichiometric. A learned potential (PET-OMat) chose its cut and starting positions, from which r²SCAN relaxed it. A reconstruction may have been missed, and no other thickness was tried."], "values": {"surface_energy_J_per_m2": 2.44, "work_function_eV": 4.77, "tensile_surface_stress_averaged_over_directions_N_per_m": 3.3, "outer_atoms_move_out_from_slab_middle_A": {"Ru": -0.01, "Al": -0.04}}, "structure": {"cell": {"a": 2.982}, "sites": [["Ru", "1a", 0, 0, 0], ["Al", "1b", 0.5, 0.5, 0.5]], "relaxed_in": "r²SCAN", "starting_structure": "a measured one from the Crystallography Open Database", "slab": {"atoms": 14, "thickness_A": 14.8, "surface_cell": {"a": 2.98, "b": 4.22, "gamma": 90.0}}}, "ground_state": {"method": "r²SCAN", "program": "dft", "energy_above_hull_meV_per_atom": 0, "magnetic_order": "none"}, "run_times": {"this_property": ["The learned potential PET-OMat, screening and relaxations of candidate slabs, 3 runs (at most 112 atoms): from 16 s (1 face) to 45 s (7 faces) on 16 vCPUs, summing to 84 s.", "r²SCAN relaxation in a fixed cell, 4 runs (cell with vacuum): from 15 s (14 atoms, 117 k-points, 3 steps) to 2.2 min (36 atoms, 45 k-points, 7 steps) on 16 vCPUs, summing to 4.1 min.", "r²SCAN single point, 4 runs (cell with vacuum): from 8 s (18 atoms, 169 k-points) to 38 s (36 atoms, 104 k-points) on 16 vCPUs, summing to 92 s.", "r²SCAN single point, 4 runs: from 5 s (4 atoms, 3,718 k-points) to 39 s (4 atoms, 3,952 k-points) on 4 vCPUs (AMD EPYC), summing to 63 s.", "Together these used 1.9 vCPU-hours.", "These runs were for 4 cuts of its faces together."]}}